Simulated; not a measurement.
{"formula": "Fe3ZnB2", "space_group": "C2/m", "property": "Bader charges", "method": {"name": "r²SCAN, with Bader's analysis of the density", "program": "our DFT code", "known_error": "In our tests on over 100 crystals, our DFT code's and VASP's mean charges of an element differed by 0.01 e in the median, and by about 0.3 e at most, in perchlorates, where our DFT code's match a calculation with all the electrons."}, "notes": ["Sites are numbered by element in the order of the structure's list, and are given only where an element's atoms differ by 0.05 e or more.", "A Bader charge is not an oxidation state: in a salt it's usually smaller, and in an alloy it also counts how the atoms share the space.", "Our own script averages the atoms' charges, and gives any maximum of the density on a bond between two like atoms of a non-metal or metalloid to those atoms.", "Electrons between the atoms, as in an electride, count as an atom's unless the density has a maximum there.", "The remaining notes are on the crystal's structure and ground state.", "r²SCAN puts the magnetic metals Cr, Fe and Co too low in energy beside many of their compounds, so one that has been made can seem unstable, most of all where that element is among its competing phases.", "r²SCAN can give a metal moments that are too large, or that the real one lacks, and can choose the wrong order."], "caution": "The crystal's structure or ground state is in some doubt; see the notes after the results.", "values": {"mean_charges_e": {"Fe": 0.38, "Zn": 0.07, "B": -0.6}, "charges_of_unlike_sites_e": {"Fe1": 0.36, "Fe2": 0.53, "Fe3": 0.23, "B1": -0.63, "B2": -0.56}, "mean_basin_volumes_Å3": {"Fe": 9.9, "Zn": 12.8, "B": 7.6}}, "structure": {"cell": {"a": 9.524, "b": 2.901, "c": 8.493, "beta": 99.87}, "sites": [["Fe", "4i", 0.0081, 0, 0.2867], ["Fe", "4i", 0.1412, 0, 0.0089], ["Fe", "4i", 0.2826, 0, 0.751], ["Zn", "4i", 0.3623, 0, 0.4707], ["B", "4i", 0.3501, 0, 0.1862], ["B", "4i", 0.4879, 0, 0.8926]], "relaxed_in": "r²SCAN", "starting_structure": "a calculated one, made by putting other elements into a structure from the Materials Project or the Crystallography Open Database and relaxing it with the learned potential PET-OMat"}, "ground_state": {"method": "r²SCAN", "program": "our DFT code", "energy_above_hull_meV_per_atom": 42, "magnetic_order": "antiferromagnetic", "kind_of_order_is_decided_in_this_method": false}, "notes_on_the_results": {"notes": ["The remaining notes are on the crystal's structure and ground state.", "The magnetic order is undecided, since the lowest states are too close to rank with confidence."]}, "run_times": {"this_property": ["Our DFT code, r²SCAN single point with Bader charges (24 atoms, 432 k-points, spin-polarised): 2.8 min on 16 vCPUs (AMD EPYC)."]}}